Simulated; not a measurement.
{"material": "amorphous Hf₃₁Ti₂₇Zr₂₇Y₁₅ oxide", "nominal_atomic_percent": {"Hf": 10.6, "O": 65.81, "Ti": 9.23, "Y": 5.13, "Zr": 9.23}, "how_its_cells_were_made": "The learned potential PET-MAD-S 1.6 cooled 6 melts of about 100 atoms (starting temperature 4400 to 4500 K) at 97 to 99 K/ps, with its pressure corrected to DFT's, to 45% of their starting temperature, and then to 300 K in a few ps. VASP, in r²SCAN+rVV10 without spin, then relaxed each glass's atoms and volume at 0 K. Springs kept the hot anions from pairing. So fast a quench leaves more disorder than a real glass has, and the composition may really crystallise or unmix.", "cell": "Number 4 of 6. One cell's values scatter about the glass's.", "atoms_in_the_cell": {"Hf": 11, "O": 64, "Ti": 9, "Y": 4, "Zr": 9}, "structure": {"method": "A learned potential's quench, last relaxed in r²SCAN+rVV10 by our DFT code.", "cubic_cell_side_angstrom": 10.299, "positions_angstrom": {"Hf": [[9.12, 7.24, 1.83], [3.94, 1.52, 8.96], [2.12, 6.36, 0.93], [6.15, 10.12, 7.01], [4.64, 7.28, 5.9], [2.37, 9.85, 6.58], [2.12, 2.44, 1.56], [7.33, 9.41, 3.82], [7.6, 2.44, 8.71], [3.86, 0.01, 3.73], [2.15, 2.56, 5.58]], "O": [[3.7, 3.8, 5.98], [7.6, 0.25, 8.29], [3.4, 0.65, 1.86], [2.99, 4.43, 1.22], [5.78, 7.97, 0.69], [5.29, 5.7, 7.17], [1.67, 5.46, 3.06], [2.71, 2.76, 3.5], [9.37, 2.34, 7.75], [3.12, 8.31, 0.6], [0.7, 10.08, 7.8], [0.23, 3.3, 2.17], [3.47, 8.73, 5.12], [3.01, 6.17, 5.22], [4.02, 6.19, 9.79], [2.45, 1.52, 7.57], [0.08, 5.71, 1.06], [6.64, 0.69, 5.26], [0.88, 8.46, 9.88], [8.63, 3.45, 0.07], [0.99, 8.57, 5.48], [1.16, 3.48, 7.28], [3.52, 0.92, 5.45], [2.22, 0.92, 10.01], [3.93, 3.71, 8.58], [7.02, 2.87, 2.18], [9.26, 5.08, 8.44], [4.95, 0.03, 10.11], [9.8, 0.7, 9.84], [1.98, 9.45, 3.3], [6.23, 8.52, 5.76], [6.3, 4.26, 9.69], [5.28, 1.52, 3.28], [9.17, 9.1, 2.74], [0.49, 5.96, 6.54], [5.43, 6.32, 4.28], [9.87, 6.63, 4.0], [8.05, 6.15, 6.1], [8.52, 3.86, 4.69], [5.63, 5.25, 1.83], [8.43, 5.17, 2.56], [0.95, 7.75, 1.99], [8.81, 9.25, 5.23], [4.18, 9.98, 7.78], [0.65, 3.82, 4.89], [3.56, 6.88, 2.58], [4.4, 2.54, 0.51], [3.26, 7.66, 7.56], [7.32, 7.41, 3.05], [6.98, 0.01, 1.9], [1.51, 5.58, 9.4], [6.96, 1.47, 0.07], [0.99, 0.91, 5.47], [8.99, 7.91, 7.97], [0.97, 3.0, 9.98], [7.9, 6.16, 0.32], [5.96, 3.94, 4.93], [5.29, 8.97, 3.24], [0.71, 0.9, 2.11], [7.29, 3.87, 7.24], [6.19, 8.34, 8.48], [8.69, 1.16, 3.69], [8.64, 8.63, 0.26], [5.66, 1.96, 7.71]], "Ti": [[0.01, 4.63, 3.35], [5.53, 1.34, 1.46], [7.29, 4.61, 1.05], [5.38, 7.31, 2.32], [5.39, 3.87, 6.84], [0.74, 1.7, 8.56], [9.86, 9.22, 9.06], [10.27, 4.61, 9.88], [4.47, 4.48, 10.2]], "Y": [[7.35, 6.23, 8.39], [8.97, 1.67, 1.44], [3.85, 4.73, 3.6], [2.47, 5.39, 7.45]], "Zr": [[1.72, 9.65, 1.13], [7.36, 5.6, 4.32], [4.27, 8.27, 9.29], [7.08, 2.36, 4.16], [9.61, 4.19, 6.57], [0.04, 10.19, 4.05], [1.85, 7.37, 3.98], [6.96, 9.61, 10.17], [9.6, 7.54, 6.11]]}}, "density": {"method": "The volume that VASP's r²SCAN+rVV10 gave after the learned potential's quench.", "known_error": "It was 4% from the measured density (root mean square) in 45 oxide glasses and dense films.", "g_per_cm3": 6.98}, "thermal_conductivity": {"method": "Calculated by the harmonic theory of Allen and Feldman, in r²SCAN+rVV10 without spin, by our plane-wave PAW DFT code. That relaxed the cell's atoms again at its volume, to 0.003 eV/Å, and found its force constants by perturbation theory, at 500 eV and Γ. They were interpolated to 4×4×4 wavevectors, with the long-ranged forces of the Born charges. A mode's diffusivity sums its couplings to the others by the heat flux, and we gave that sum's delta function a Gaussian's standard deviation of 1.2 meV, which is four spacings of the lower half of the modes. The modes have Bose–Einstein statistics, and the structure is frozen at every temperature. Anharmonicity, the long free paths of sound waves, any electrons' heat and a film's interfaces are left out.", "known_error": "It usually reads low, and it failed its check on films. For about 55 bulk oxide glasses at room temperature, it gave a median 0.8 of the measured value, and 0.65 to 1.1 for eight in ten. About a quarter of those were measured as diffusivities, which we multiplied by our own heat capacities. For 19 oxide and nitride films the median was 0.8 too, but that range was 0.5 to 1.6, and it predicted the changes between one laboratory's films no better than assuming none. In–Zn and In–Ga–Zn oxides read 0.45 to 0.75, and no oxide of Hf or Zr could be checked. Other temperatures are nearly unchecked, and the cold values can be much lower still, as Si₃N₄'s was at 100 K.", "at_300_k_w_per_m_k": 1.05, "along_x_y_and_z_at_300_k_w_per_m_k": [1.04, 1.07, 1.04], "by_temperature_w_per_m_k": {"100 K": 0.464, "150 K": 0.684, "200 K": 0.849, "250 K": 0.968, "300 K": 1.05, "400 K": 1.16, "500 K": 1.21, "600 K": 1.25}}, "dielectric_response": {"method": "Perturbation theory in r²SCAN+rVV10 by our DFT code, on a shifted 2×2×2 mesh, with the ions' part from the harmonic modes at Γ. One soft mode can dominate that part in a cell.", "known_error": "These weren't themselves checked against measurements. In 356 oxide cells both constants were a median 2% above those of a method in VASP, whose static constant erred by about 25% against measured oxides. That one was 1.6 to 1.8 times too high for five of nine films with much La or Zr, and only 0.4 to 0.6 of the four highest measured constants, those of Nb₂O₅, SrTa₂O₆, LaLuO₃ and a bismuth borate.", "electronic_dielectric_constant": 5.14, "static_dielectric_constant": 31.4, "mean_born_charges_e": {"Hf": 5.23, "O": -2.61, "Ti": 5.08, "Y": 4.06, "Zr": 5.28}}, "run_times": ["r²SCAN+rVV10 relaxation, perturbation theory with a field and Allen–Feldman sums in our DFT code (97 atoms): 728 s on 16 vCPUs (AMD EPYC)."]}